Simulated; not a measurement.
{"formula": "ZrPtGa2", "space_group": "Cmcm", "property": "relaxed structure and formation energy", "method": {"name": "r²SCAN", "program": "dft", "known_error": "On alloys and other crystals with few anions or none in our tests, it missed measured formation enthalpies by 0.05 eV per atom and volumes by 1.5% on average. Its competing phases and elements may have used any of our builds. Put on one zero, their energies agreed within 0.13 meV per atom in nine of ten, but about one magnetic run in fifty ended in another state."}, "notes": ["A learned potential took the relaxation's first steps, and DFT finished it. No distortion of lower symmetry was looked for, except any that an order of spins or orbitals brings, so the crystal may be unstable against one.", "The values with spin–orbit coupling rest on a further run, with no atom moved. All the others leave it out.", "The hull is built from a list of measured and predicted phases of these elements, in the same method. Most of those were relaxed by a learned potential and then loosely by DFT, which in a few left the potential's cell as it was.", "In our tests the cohesive energies of 22 transition metals missed by 0.4 eV per atom on average, and a compound carries its elements' errors in proportion.", "The states at the Fermi level are averaged over about 0.1 eV.", "The formation energy is relative to ω-Zr (lower in r²SCAN than its usual form), fcc Pt and α-Ga.", "Our list of phases has no other structure of this formula, so none was compared."], "structure": {"cell": {"a": 4.245, "b": 9.88, "c": 6.408}, "sites": [["Zr", "4c", 0, 0.0799, 0.25], ["Pt", "4c", 0, 0.7934, 0.25], ["Ga", "8f", 0, 0.3754, 0.0489]], "relaxed_in": "r²SCAN", "before_relaxation": {"source": "a calculated one from the Alexandria database", "space_group": "Cmcm", "cell": {"a": 4.311, "b": 9.981, "c": 6.471}, "sites": [["Zr", "4c", 0, 0.0814, 0.25], ["Pt", "4c", 0, 0.7951, 0.25], ["Ga", "8f", 0, 0.3752, 0.0483]]}}, "values": {"formation_energy_eV_per_atom": -0.86, "energy_above_hull_meV_per_atom": 1, "cohesive_energy_eV_per_atom": 5.12, "band_gap_eV": 0.0, "states_at_fermi_level_per_eV_per_atom": 0.33, "unenhanced_sommerfeld_coefficient_mJ_per_K2_per_mol_of_atoms": 0.78, "density_g_per_cm3": 10.52, "volume_Å3_per_atom": 16.8, "magnetic_order": "none", "formation_energy_with_spin_orbit_eV_per_atom": -0.853, "band_gap_with_spin_orbit_eV": 0.0, "states_at_fermi_level_with_spin_orbit_per_eV_per_atom": 0.32, "dimensions_of_bonding": 3, "is_polar": false, "nearest_neighbours_Å": {"Pt–Ga": 2.54, "Zr–Pt": 2.83}, "neighbours": {"Zr": "3 Pt (1 at 2.83 and 2 at 2.99 Å), 10 Ga (4 at 2.89, 2 at 3.19 and 4 at 3.20 Å) and 2 Zr at 3.57 Å [2 more Pt at 3.44 Å]", "Pt": "6 Ga (2 at 2.54 and 4 at 2.61 Å) and 3 Zr (1 at 2.83 and 2 at 2.99 Å)", "Ga": "3 Pt (1 at 2.54 and 2 at 2.61 Å), 2 Ga at 2.54 and 2.58 Å and 5 Zr (2 at 2.89, 1 at 3.19 and 2 at 3.20 Å)"}, "shortest_distances_of_other_pairs_Å": {"Pt–Pt": 3.94}, "lowest_mixture_of_other_formulas": [{"formula": "ZrPtGa", "space_group": "P-62c", "share_of_atoms": 0.474, "formation_energy_eV_per_atom": -1.08, "structure_is_from": "the Materials Project"}, {"formula": "Zr2Pt7Ga16", "space_group": "Cmmm", "share_of_atoms": 0.329, "formation_energy_eV_per_atom": -0.675, "structure_is_by_analogy": true}, {"formula": "ZrGa2", "space_group": "Imma", "share_of_atoms": 0.197, "formation_energy_eV_per_atom": -0.642, "structure_is_from": "our own calculations"}], "energy_above_that_mixture_meV_per_atom": 1}, "notes_on_the_results": {"notes": ["The ZrGa₂ in the mixture lies 26 meV per atom below a measured form, which is in space group Cmmm (COD 1522709).", "The relaxed crystal is itself among the listed phases, one from Alexandria.", "No lower state came from starting with parallel or opposed spins."]}, "run_times": {"relaxation_and_ground_state": ["The learned potential PET-MAD, first guess at the structure, which DFT may not use (8 atoms): 13 s on 4 vCPUs (AMD EPYC).", "r²SCAN single point, 12 runs: from 7 s (8 atoms, 72 k-points, spin-polarised) to 41 s (16 atoms, 144 k-points, spin-polarised, light settings) on 4 vCPUs, summing to 3.2 min.", "r²SCAN relaxation, 2 runs (8 atoms): 18 s (648 k-points, 4 steps) and 33 s (300 k-points, 5 steps) on 4 vCPUs (AMD EPYC).", "r²SCAN single point with band energies (8 atoms, 320 k-points, bands at 261 k-points): 13 s on 4 vCPUs (AMD EPYC 9R05).", "r²SCAN single point with density of states (8 atoms, 162 k-points, 1,296-point k-mesh for the density of states): 16 s on 4 vCPUs (Intel Xeon 6975P-C).", "r²SCAN+SOC single point with density of states (8 atoms, 162 k-points, 1,296-point k-mesh for the density of states): 68 s on 4 vCPUs (Intel Xeon 6975P-C).", "Together these used 24 vCPU-minutes."]}}